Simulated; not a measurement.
{"formula": "CuGaCl4", "space_group": "Pna2_1", "property": "elastic stiffness", "method": {"name": "r²SCAN, from the stresses under strains of about 1% with the atoms relaxed, at 0 K", "program": "dft", "known_error": "In our tests of r²SCAN on semiconductors and insulators without moments, the bulk modulus was typically 6% from the measured one (167 crystals), and the shear modulus 4%, mostly too high (57)."}, "notes": ["The constants are the independent ones, in Voigt's notation, with x along a and y in the plane of a and b.", "The first three moduli are a polycrystal's, as Hill's means of Reuss's and Voigt's bounds, and they give the sound speeds and the Debye temperature. The hydrostatic bulk modulus is a single crystal's, in the limit of zero pressure. The minimum conductivity is Cahill's estimate of what vibrations alone would carry in the same solid fully disordered, at high temperature, and isn't the crystal's.", "An elastically stable crystal can still have unstable vibrations.", "The remaining notes are on the crystal's structure and ground state.", "r²SCAN puts Cu's and Ag's filled d levels too high, so such a compound's gap is typically 1 to 2 eV too narrow, and can close."], "structure": {"cell": {"a": 12.838, "b": 7.704, "c": 6.152}, "sites": [["Cu", "4a", 0.1633, 0.0077, 0], ["Ga", "4a", 0.0872, 0.7578, 0.4958], ["Cl", "4a", 0.0744, 0.2516, 0.8801], ["Cl", "4a", 0.0924, 0.7578, 0.8529], ["Cl", "4a", 0.1644, 0.9933, 0.3745], ["Cl", "4a", 0.1665, 0.5248, 0.3737]], "relaxed_in": "r²SCAN", "starting_structure": "a calculated one from the Materials Cloud three-dimensional crystals database, as copied in the data set Massive Atomic Diversity"}, "values": {"bulk_modulus_GPa": 9.3, "shear_modulus_GPa": 6.4, "young_modulus_GPa": 15.7, "poisson_ratio": 0.22, "elastically_stable": true, "elastic_constants_GPa": {"C11": 20.1, "C12": 7.4, "C13": 3.7, "C22": 11.0, "C23": 3.7, "C33": 28.0, "C44": 6.8, "C55": 5.1, "C66": 8.1}, "density_g_per_cm3": 3.0, "hydrostatic_bulk_modulus_GPa": 8.8, "bulk_modulus_bounds_GPa": [8.8, 9.9], "shear_modulus_bounds_GPa": [5.9, 7.0], "universal_anisotropy_index": 1.0, "bulk_over_shear_modulus": 1.45, "young_moduli_along_x_y_z_GPa": [15.1, 8.1, 26.7], "linear_compressibilities_along_x_y_z_per_TPa": [19.7, 69.6, 23.9], "longitudinal_sound_speed_km_per_s": 2.44, "transverse_sound_speed_km_per_s": 1.46, "mean_sound_speed_km_per_s": 1.62, "debye_temperature_K": 164, "minimum_lattice_thermal_conductivity_W_per_m_K": 0.35}, "ground_state": {"method": "r²SCAN", "program": "dft", "energy_above_hull_meV_per_atom": 0, "magnetic_order": "none"}, "run_times": {"this_property": ["r²SCAN relaxation in a fixed cell for the elastic constants, 7 runs (24 atoms, 36 k-points): from 11 s (3 steps) to 61 s (5 steps) on 16 vCPUs, summing to 4.8 min."]}}